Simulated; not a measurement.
{"formula": "HgZnS2", "space_group": "P-4m2", "property": "point defect", "of": {"defect": "Al on Zn's site"}, "method": {"name": "r²SCAN supercell at one k-point, searched from several starting structures in PBEsol, corrected for its size, and set against HSE06's band edges", "program": "VASP 6.6.1, with our DFT code for the band edges and the permittivity, and pydefect 0.10.1 for the correction"}, "notes": ["Charges from +1 to −1 were calculated, in a supercell of 48 atoms whose images lie 10.6 Å apart. There, at one mean-value k-point, away from Γ, VASP relaxed ten defect structures with PBEsol, and then, with r²SCAN, the best at each charge that the defect held. A relaxation stops, often at its first step in the second functional, once it is predicted to gain under 4 meV more in the first or 8 meV in the second, and that gain is counted. One that runs out of steps may have up to 50 meV left. The size correction (after Kumagai and Oba) uses a static permittivity of 11.9 to 17.4 by axis.", "Only the nearest neighbours are listed, so longer bonds may be left out."], "caution": "Some of these results are doubtful; see the notes after them.", "structure": {"cell": {"a": 3.963, "c": 5.744}, "sites": [["Hg", "1a", 0, 0, 0], ["Zn", "1c", 0.5, 0.5, 0.5], ["S", "2g", 0, 0.5, 0.28]], "relaxed_in": "r²SCAN", "starting_structure": "a calculated one from the Open Quantum Materials Database"}, "values": {"host_band_gap_eV": 1.54, "stable_charges": [1, 0], "transition_levels": [{"charges": "+1/0", "above_valence_band_eV": 1.53, "below_conduction_band_eV": 0.01, "kind": "shallow donor"}], "formation_energy_with_fermi_level_at_valence_band_top_eV": {"+1": -1.07, "0": 0.46}, "formation_energy_with_fermi_level_in_mid_gap_eV": -0.3, "growth_for_these_energies": {"favours_the_defect": "most", "chemical_potentials_from_elements_at_0_K_eV": {"Al": -2.51, "Zn": -1.48}, "in_equilibrium_with": ["the phases into which the crystal would decompose, in its place", "elemental Hg", "solid HgS from the Materials Project", "solid ZnS from the Materials Project", "solid ZnAl₂S₄ from the Materials Project"]}}, "ground_state": {"method": "r²SCAN", "program": "our DFT code", "energy_above_hull_meV_per_atom": 34, "magnetic_order": "none"}, "notes_on_the_results": {"notes": ["Aligned by the mean electrostatic potential, HSE06's valence-band top lies 0.38 eV below r²SCAN's, and its conduction-band bottom 0.24 eV above r²SCAN's, whose gap is 0.91 eV with the supercell's settings. These values leave out spin–orbit coupling, which narrows the ground state's gap by 0.02 eV. Unless it is said below, a deep level stays put while those edges move, so its depth changes by that edge's shift.", "The level (+1/0) is shallow: no deeper state of its electron was found by a search that began in PBEsol, and a hydrogen-like model with a calculated band mass of 0.13 free-electron masses binds it by under 0.01 eV.", "At a charge of +1, it has 4 S at 2.28 Å, where Zn had 4 S at 2.35 Å.", "These energies put the crystal 34 meV per atom above its competing phases of other formulas, so it is taken as level with them, which narrows the chemical potentials' range or fixes them.", "At a charge of −1 the extra electrons spread widely from each of the search's usual starting structures that settled in PBEsol, whose conduction band lies too low. So three distorted starting structures were relaxed again at a k-point where that band lies 0.62 eV higher. The lowest structure that kept those electrons localised was relaxed in r²SCAN at the usual k-point, and kept them there too.", "With the Fermi level at the valence-band top, the formation energy is 3.80 eV at a charge of −1. By these runs that charge is never stable, and in a larger cell the defect may not keep it.", "With the Fermi level less than 1.07 eV above the valence-band top its energy is below zero, so it would form until it had pushed the Fermi level back.", "The remaining notes are on the crystal's structure and ground state.", "Learned potentials relaxed some other structures of this formula and put them higher, and DFT didn't calculate them, so one may still be lower.", "Without spin–orbit coupling, a narrow gap in r²SCAN of a compound of Sb, Te, Hg or Tl can be too wide as well as too narrow."], "on_the_method": {"known_error": "Twenty donors' levels were 0.15 eV from measured ones on average, but the seven deeper than 0.1 eV were 0.4 off and the worst 1.4; formation energies were 0.5 eV off for Schottky and Frenkel pairs, nearly all in halides, and a like calculation of neutral oxygen vacancies was 0.8 eV off."}}, "run_times": {"this_property": ["Our DFT code, r²SCAN single point (4 atoms, 96 k-points): 6 s on 4 vCPUs (AMD EPYC).", "Our DFT code, HSE06 single point with band energies (4 atoms, 245 k-points, bands at 2 k-points): 23 s on 16 vCPUs (AMD EPYC).", "Our DFT code, r²SCAN single point with band energies (4 atoms, 216 k-points, bands at 4 k-points): 6 s on 4 vCPUs (AMD EPYC).", "Our DFT code, r²SCAN DFPT Γ-point phonons, permittivity and Born charges with their ground state (4 atoms, 256 k-points, 864-point k-mesh for the density and further k-points of its own for the field's response): 69 s on 4 vCPUs (AMD EPYC).", "pydefect, finite-size charge corrections, 10 runs: 2 to 3 s each on 4 vCPUs (AMD EPYC), summing to 22 s.", "Its runs, timed or not, include those on the perfect crystal, and any on an element, but not those behind its hull of competing phases."]}}